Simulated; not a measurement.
{"formula": "Li2O2", "space_group": "P6_3/mmc", "property": "band gap", "method": {"name": "HSE06, without phonons or spin–orbit coupling, but for the values that name the coupling", "program": "dft"}, "notes": ["Coordinates of k are in the reciprocal axes of the conventional cell."], "values": {"band_gap_eV": 4.44, "gap_type": "direct", "valence_top_at": "Γ", "conduction_bottom_at": "Γ", "least_direct_gap_eV": 4.44, "band_gap_with_spin_orbit_eV": 4.43}, "measured": ["Measured: optical gap 3.0 eV (powder, 295 K, UV/Vis diffuse reflectance)."], "structure": {"cell": {"a": 3.112, "c": 7.595}, "sites": [["Li", "2a", 0, 0, 0], ["Li", "2c", "1/3", "2/3", 0.25], ["O", "4f", "1/3", "2/3", 0.6494]], "relaxed_in": "r²SCAN", "starting_structure": "a calculated one from the Materials Project"}, "ground_state": {"method": "r²SCAN", "program": "dft", "energy_above_hull_meV_per_atom": 0, "band_gap_eV": 2.83, "magnetic_order": "none"}, "notes_on_the_results": {"notes": ["The valence bands are as high at a point near k = (0.1, 0, 0), to within 0.01 eV.", "The gap with spin–orbit coupling is HSE06's, less the 0.01 eV that the coupling takes from the gap in r²SCAN on this structure."], "on_the_method": {"known_error": "In our tests on crystals other than halides to which it gave 4 to 6 eV, HSE06 missed 14 measured band gaps by 0.4 eV on average, nearly always too narrow, and 28 edges of absorption by as much, either way."}}, "run_times": {"this_property": ["HSE06 single point with band energies (8 atoms, 192 k-points, bands at 1 k-point): 6 s on 16 vCPUs (AMD EPYC).", "r²SCAN+SOC single point with band energies (8 atoms, 192 k-points, with a search for the band edges): 6 s on 16 vCPUs (AMD EPYC).", "Together these used 3.2 vCPU-minutes.", "Of these, the runs added for a study of the band edges with spin–orbit coupling used 96 vCPU-seconds."]}}